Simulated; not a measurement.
{"formula": "K3PuF6", "space_group": "P2_1/c", "property": "orbital make-up of the electronic states", "method": {"name": "r²SCAN+U (U = 1 eV on Pu), with Löwdin's projections of the states", "program": "dft", "known_error": "We haven't tested it with a U on an f shell, and without a U another choice of orbitals often changes a share by 10 to 60% of itself, and typically moves a centre by 0.1 eV, or by 0.3 for an early metal's d and 0.7 for a metal's p."}, "notes": ["The DFT code projects the states on free atoms' orbitals, made orthogonal by Löwdin's method, and our own script averages over energy, so counts and shares are approximate.", "A shell's centre is the mean energy of the middle 80% of its filled states, over all its element's atoms, and its marks are the means around their 10% and 90% points. Its count includes its share of the bonds, so a formally empty shell has one too.", "What a shell has below the lowest energy that is counted, as in the 2s bands of N, O and F, is left out, so its count can be short.", "Energies are from the valence-band top, and states are counted down to −12 eV, or −17 for K 3p. A shell may have gaps between its marks, so its centre is a mean and needn't be a level. Weight in a distant band can pull a mark far out, and the centre too.", "The U lowers the filled states of the shell that it acts on and raises the empty ones, so these figures depend on its size.", "In reality the 5f states of Pu are much changed by spin–orbit coupling and by correlation, which are left out, so their figures are only a rough guide.", "The shares of the highest filled and the lowest empty state are means over any states that are degenerate with them. Those within 0.3 eV can differ, since a flatter band nearby can outweigh that state.", "The rest of the states lies in shells that aren't named, such as most elements' outer s, or in no orbital, as between the atoms. Most metals' empty p shells aren't projected on, so their neighbours' counts and shares take in part of that weight.", "The d shell of Pu is wide enough to take in part of the neighbours' states, so its weight in the filled states can be too high.", "The remaining notes are on the crystal's structure and ground state.", "With spin–orbit coupling a gap in r²SCAN+U is usually too narrow, so it needn't be nearer the real one than the gap without.", "r²SCAN+U can choose the wrong magnetic order, or give one to a crystal that really has none."], "caution": "The crystal's structure or ground state is in some doubt; see the notes after the results.", "values": {"filled_shells": {"K 3p": {"electrons_per_atom": 6.0, "centre_eV": -13.71, "lower_mark_eV": -13.9, "upper_mark_eV": -13.4}, "Pu 6d": {"electrons_per_atom": 0.9, "centre_eV": -5.54, "lower_mark_eV": -5.9, "upper_mark_eV": -5.2}, "Pu 5f": {"electrons_per_atom": 5.2, "centre_eV": -0.39, "lower_mark_eV": -2.9, "upper_mark_eV": 0.0}, "F 2p": {"electrons_per_atom": 5.6, "centre_eV": -5.04, "lower_mark_eV": -5.7, "upper_mark_eV": -4.6}}, "shares_within_0.3_eV_of_the_valence_band_top_percent": {"Pu 5f": 95, "F 2p": 4, "the rest": 1}, "shares_within_0.3_eV_of_the_conduction_band_bottom_percent": {"Pu 5f": 93, "F 2p": 5, "the rest": 2}, "shares_of_the_highest_filled_state_percent": {"Pu 5f": 98, "F 2p": 1}, "shares_of_the_lowest_empty_state_percent": {"Pu 5f": 93, "F 2p": 5, "the rest": 2}, "other_spins_edge_below_the_valence_band_top_eV": 4.42, "other_spins_edge_above_the_conduction_band_bottom_eV": 0.34, "top_and_bottom_have_opposite_spins": false}, "structure": {"cell": {"a": 6.449, "b": 6.662, "c": 10.858, "beta": 123.48}, "sites": [["K", "2a", 0, 0, 0], ["K", "4e", 0.2135, 0.0541, 0.7334], ["Pu", "2d", 0.5, 0, 0.5], ["F", "4e", 0.162, 0.1746, 0.4551], ["F", "4e", 0.2285, 0.7279, 0.4106], ["F", "4e", 0.4017, 0.0786, 0.2695]], "relaxed_in": "r²SCAN+U (U = 1 eV on Pu)", "starting_structure": "a calculated one from the Alexandria database"}, "ground_state": {"method": "r²SCAN+U", "program": "dft", "energy_above_hull_meV_per_atom": 39, "magnetic_order": "ferromagnetic", "kind_of_order_is_decided_in_this_method": false}, "notes_on_the_results": {"notes": ["The highest energy at which K 3p holds most of the states is −13.37 eV, and the next band begins 7.35 eV above that.", "The remaining notes are on the crystal's structure and ground state.", "The ground state's moments on plutonium are the spins alone, without the orbital moments that spin–orbit coupling brings. The real moments on plutonium, and their order, may be quite different, or they may vanish.", "The magnetic order is undecided, since the lowest states are too close to rank with confidence.", "The electrons with a U may settle in several states, and this is the lowest that a search found in this cell."]}, "run_times": {"this_property": ["r²SCAN+U single point with density of states (20 atoms, 48 k-points, 486-point k-mesh for the density of states, spin-polarised): 74 s on 16 vCPUs (AMD EPYC)."]}}